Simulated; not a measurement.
{"reaction": "Ti(nBu)(NMe2)3 → Ti(NMe2)3 + nBu", "what": "Loss of nBu from butyltris(dimethylamido)titanium as a radical, in the gas", "ligands": {"nBu": "butyl", "NMe2": "dimethylamido"}, "about": "Each species is calculated as one uncharged molecule in vacuum, in its lowest form found, whatever its form in a real solid, liquid or vapour. Molecules are chosen to fill series, and some have never been made.", "series": ["Loss of nBu from M(nBu)(NMe2)3 as a radical, in the gas", "Loss of X from Ti(NMe2)3X as a radical, in the gas"], "method": {"program": "The DFT code, in Gaussian basis sets, with all electrons and scalar relativity (X2C).", "structures": "Shapes, conformers and spins were searched with the learned potential OrbMol-v2. The lowest few of each spin were then relaxed in PBE0-D3(BJ), which also gave the harmonic vibrations. That used x2c-TZVPPall on C and H, and the energies' basis on other atoms.", "energies": "Single points on those structures, each with a search for lower electronic states, in x2c-TZVPPall (quadruple zeta from K on) with added diffuse functions, and with no counterpoise correction. Open shells are unrestricted, and so is a singlet where that lowers it. Each species has the spin that is lowest in ωB97M-V, which is the main method. ωB97M(2) is a double hybrid. Its second-order term can fail badly for a partly filled d shell, above all in the first row.", "CCSD(T)": "On restricted Hartree–Fock orbitals, in x2c-TZVPPall, plus MP2's change on going to x2c-QZVPPall with added diffuse functions. Hf to Hg instead have cc-pwCVTZ-PP and cc-pwCVQZ-PP, with core potentials. The valence is correlated, with any shells just under it, and the rest is frozen. It isn't extrapolated to a complete basis.", "thermal_terms": "An ideal gas at 1 bar, of rigid rotors with PBE0-D3(BJ)'s unscaled harmonic vibrations. The entropy of modes under about 100 cm⁻¹ is damped by Grimme's formula. Only one conformer counts, so entropies and free energies of floppy molecules are rough. All the methods share these terms, and the spin–orbit shift.", "charges_and_bond_orders": "Intrinsic charges and spin populations come from the DFT code's own form of intrinsic atomic orbitals, and bond orders are Wiberg–Mayer indices in similar orbitals.", "spin_orbit_coupling": "Only degenerate radicals' first-order lowering is counted, from their PBE0 orbitals, or for a free atom from the DFT code's built-in PBE atom."}, "check_against_measurements": "On 30 measured transition metals' bond enthalpies (nearly all to F, Cl or methyl, and none of them to Zr or Hf), ωB97M-V is off by a mean of 18 kJ/mol (4.8%), and passes the marks that were set beforehand. Its changes between like molecules are 23% off, and 47 of the 49 clear ones have the right sign. The other methods' mean errors are PBE0-D3(BJ) 3.7%, r²SCAN-D4 6.2%, ωB97M(2) 5.3%, CCSD(T) 3.8% on 25. CCSD(T)'s leaves out 1 case with a free Cu atom or opposed spins, withheld by a rule made after this check showed that such values can be far off.", "check_of_the_search": "Of 139 random reactions that were searched again, with 2.5 times the effort and other random starts, 0 of 263 species and 2 of 32 saddles came out over 4 kJ/mol lower. The largest fall in a barrier was 41 kJ/mol (13%). The reaction enthalpies moved by a mean of 0.1 kJ/mol (0.04%). That leaves out 1 whose repeat hadn't ended.", "products_less_reactants": {"enthalpy_at_298_K_kJ_per_mol": {"ωB97M-V": 249.1, "PBE0-D3(BJ)": 245.2, "r²SCAN-D4": 247.9, "ωB97M(2)": 267.0, "CCSD(T)": 273.3}, "agreement": "The 5 values agree on its sign. They span 28 kJ/mol, or 11% of ωB97M-V's.", "its_parts_kJ_per_mol": {"ωB97M-V electronic energy": 259.4, "spin–orbit shift": 0.0, "PBE0-D3(BJ) zero-point energy": -13.2, "heating to 298 K": 2.9}, "PBE0-D3(BJ)_entropy_at_298_K_J_per_mol_K": 204, "ωB97M-V_Gibbs_energy_at_1_bar_kJ_per_mol": {"298 K": 188, "500 K": 146, "700 K": 105}, "D3(BJ)_dispersion's_part_of_PBE0's_value_kJ_per_mol": 28.4}, "the_broken_bond_in_PBE0-D3(BJ)": {"ligand": "nBu", "distances_Å": {"Ti–C": 2.117}, "bond_order": 0.76, "relaxed_force_constant_N_per_m": 168, "ligand's_intrinsic_charge_e": -0.42, "ligand's_Bader_charge_e": -0.53, "electronic_energy_to_part_the_unrelaxed_fragments_kJ_per_mol": 314, "their_relaxation_afterwards_kJ_per_mol": {"the rest": -20, "the ligand": -38}}, "ceilings_on_the_rate": {"method": "A rough ceiling, as no path was searched: the equilibrium constant, times the rate at which the two products would rejoin if every collision of hard spheres 5 Å across did so, and at most kT/h. A barrier to rejoining, a change of spin or the need to line up makes the real rate lower, perhaps by powers of ten. It's the forward rate alone, in the high-pressure limit, so a small molecule at a reactor's pressure can be far slower, and a surface far faster. The rates aren't checked against measurements, and an error of 10 kJ/mol changes one 8-fold at 300 °C. The methods share their entropies, whose error can be tenfold too, and isn't in the spread.", "200 °C": {"log10_of_the_rate_per_s": {"ωB97M-V": -7.0, "PBE0-D3(BJ)": -6.6, "r²SCAN-D4": -6.9, "ωB97M(2)": -9.0, "CCSD(T)": -9.7}, "spread_across_methods_in_powers_of_ten": 3.1, "in_ωB97M-V": {"set_by": "the products' parting", "ΔH_kJ_per_mol": 248, "log10_of_the_prefactor_of_exp(−ΔH/RT)_per_s": 20.4}}, "300 °C": {"log10_of_the_rate_per_s": {"ωB97M-V": -2.2, "PBE0-D3(BJ)": -1.9, "r²SCAN-D4": -2.1, "ωB97M(2)": -3.9, "CCSD(T)": -4.4}, "spread_across_methods_in_powers_of_ten": 2.6, "in_ωB97M-V": {"set_by": "the products' parting", "ΔH_kJ_per_mol": 247, "log10_of_the_prefactor_of_exp(−ΔH/RT)_per_s": 20.3}}, "400 °C": {"log10_of_the_rate_per_s": {"ωB97M-V": 1.1, "PBE0-D3(BJ)": 1.4, "r²SCAN-D4": 1.2, "ωB97M(2)": -0.3, "CCSD(T)": -0.7}, "spread_across_methods_in_powers_of_ten": 2.2, "in_ωB97M-V": {"set_by": "the products' parting", "ΔH_kJ_per_mol": 246, "log10_of_the_prefactor_of_exp(−ΔH/RT)_per_s": 20.2}}}, "species": [{"species": "Ti(nBu)(NMe2)3", "name": "butyltris(dimethylamido)titanium", "formula": "C10H27N3Ti", "spin": "singlet", "starts_relaxed": {"by the learned potential": 48, "by DFT, until clearly higher": 2}, "in_PBE0-D3(BJ)": {"bonds_to_the_centre": [{"ligand": "nBu", "count": 1, "distances_Å": {"Ti–C": 2.117}, "bond_order": 0.76, "relaxed_force_constant_N_per_m": 168, "ligand's_intrinsic_charge_e": -0.42}, {"ligand": "NMe2", "count": 3, "distances_Å": {"Ti–N": 1.889}, "bond_order": 1.0, "relaxed_force_constant_N_per_m": 314, "ligand's_intrinsic_charge_e": -0.3}], "angles_degrees": {"C–Ti–N": [105, 108], "N–Ti–N": [111, 112]}, "centre's_charge_e": {"intrinsic": 1.31, "Bader": 2.05}, "dipole_moment_D": 1.32, "highest_filled_level_eV": -6.07, "orbital_gap_eV": 5.65, "zero_point_energy_kJ_per_mol": 960.7, "entropy_at_298_K_J_per_mol_K": 632, "strongest_harmonic_infrared_bands_[cm⁻¹,km/mol]": [[989, 384], [1218, 114], [1297, 164], [2972, 612], [3010, 247]], "atoms_Å": "Ti 0.000 0.000 0.000; C -2.557 -2.644 3.411; C -1.410 -2.265 2.491; C -1.750 -2.427 1.017; C -0.620 -2.023 0.079; H -3.433 -2.019 3.223; H -2.859 -3.683 3.255; H -2.288 -2.531 4.463; H -0.531 -2.877 2.720; H -1.104 -1.231 2.684; H -2.650 -1.841 0.795; H -2.041 -3.473 0.851; H -0.884 -2.275 -0.957; H 0.282 -2.612 0.305; C 2.637 0.425 -1.432; N 1.241 0.085 -1.421; C 0.747 -0.320 -2.713; H 3.259 -0.421 -1.759; H 2.966 0.725 -0.437; H 2.840 1.260 -2.117; H -0.319 -0.564 -2.666; H 1.269 -1.211 -3.089; H 0.868 0.477 -3.461; C 1.908 -0.413 2.046; N 0.813 0.436 1.648; C 0.468 1.411 2.644; H 2.138 -1.145 1.266; H 1.675 -0.975 2.961; H 2.823 0.167 2.233; H 0.161 0.936 3.588; H -0.354 2.040 2.298; H 1.318 2.069 2.874; C -2.545 1.060 0.680; N -1.520 1.073 -0.333; C -1.858 1.894 -1.463; H -2.253 0.432 1.527; H -3.496 0.665 0.295; H -2.740 2.069 1.071; H -2.025 2.938 -1.164; H -1.054 1.885 -2.199; H -2.778 1.547 -1.956"}}, {"species": "Ti(NMe2)3", "name": "tris(dimethylamido)titanium", "formula": "C6H18N3Ti", "spin": "doublet", "⟨S²⟩_in_ωB97M-V": 0.754, "starts_relaxed": {"by the learned potential": 32, "by DFT, until clearly higher": 1}, "in_PBE0-D3(BJ)": {"bonds_to_the_centre": [{"ligand": "NMe2", "count": 3, "distances_Å": {"Ti–N": 1.912}, "bond_order": 0.94, "relaxed_force_constant_N_per_m": 294, "ligand's_intrinsic_charge_e": -0.37}], "angles_degrees": {"N–Ti–N": [120]}, "centre's_charge_e": {"intrinsic": 1.12, "Bader": 1.73}, "centre's_intrinsic_spin_population": 1.11, "dipole_moment_D": 0.0, "highest_filled_level_eV": -4.65, "orbital_gap_eV": 4.0, "zero_point_energy_kJ_per_mol": 640.9, "entropy_at_298_K_J_per_mol_K": 517, "strongest_harmonic_infrared_bands_[cm⁻¹,km/mol]": [[599, 210], [991, 456], [1292, 172], [2966, 762], [3002, 274]], "atoms_Å": "Ti 0.000 0.000 0.000; C 2.470 1.646 0.042; N 1.031 1.610 0.056; C 0.455 2.928 0.118; H 2.889 0.636 0.031; H 2.859 2.181 -0.837; H 2.869 2.151 0.934; H 0.750 3.463 1.033; H -0.637 2.882 0.096; H 0.770 3.545 -0.736; C -2.789 -0.985 0.243; N -1.807 -0.005 0.630; C -2.342 0.972 1.542; H -2.372 -1.697 -0.473; H -3.659 -0.514 -0.237; H -3.162 -1.555 1.107; H -2.731 0.500 2.455; H -1.574 1.685 1.849; H -3.170 1.542 1.092; C 1.922 -1.640 -1.560; N 0.781 -1.607 -0.683; C 0.298 -2.927 -0.370; H 1.687 -2.147 -2.507; H 2.773 -2.170 -1.108; H 2.254 -0.629 -1.811; H -0.545 -2.882 0.324; H -0.036 -3.466 -1.269; H 1.077 -3.539 0.106"}}, {"species": "nBu", "name": "butyl radical", "formula": "C4H9", "smiles": "[CH2]CCC", "spin": "doublet", "⟨S²⟩_in_ωB97M-V": 0.753}], "run_times": ["search over shapes, conformers and spins, with the learned potential OrbMol-v2, 3 runs (13 to 41 atoms): 29 to 803 s each on 4 vCPUs (AMD EPYC).", "PBE0-D3(BJ) relaxations and vibrations, in the DFT code, 2 runs (28 to 41 atoms): 239 to 591 s each on 16 vCPUs (AMD EPYC).", "single points in four functionals, with PBE0's charges and bond orders, in the DFT code, 2 runs (28 to 41 atoms): 211 to 326 s each on 16 vCPUs (AMD EPYC).", "PBE0-D3(BJ) relaxations and vibrations, in the DFT code (13 atoms): 25 s on 4 vCPUs (AMD EPYC).", "single points in four functionals, with PBE0's charges and bond orders, in the DFT code (13 atoms): 35 s on 4 vCPUs (AMD EPYC).", "CCSD(T) in a triple-zeta basis, and MP2 in a quadruple-zeta one, in the DFT code, 2 runs (28 to 41 atoms): 116 to 148 s each on one H200.", "CCSD(T) in a triple-zeta basis, and MP2 in a quadruple-zeta one, in the DFT code (13 atoms): 103 s on 8 vCPUs (AMD EPYC).", "PBE0-D3(BJ) single points of the two unrelaxed fragments, in the DFT code (28 atoms): 19 s on 16 vCPUs (AMD EPYC)."]}